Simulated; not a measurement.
{"formula": "SmCoGe2", "space_group": "Cmcm", "property": "plasma frequency and Fermi velocity", "method": {"name": "r²SCAN", "program": "Our DFT code and BoltzTraP2 26.3.1", "known_error": "In our tests on 28 metals, its plasma frequencies missed the measured ones by 13% in the median and were mostly too high, most of all in the magnets Fe and FeSn, at 1.7 and 2.6 times the measured."}, "notes": ["BoltzTraP2 interpolated the bands from 600 irreducible k-points. The sums over the Fermi surface are at 300 K, without spin–orbit coupling. The plasma frequency is Drude's, unscreened. All electrons are taken to have one mean free path λ, which isn't calculated. Correlations that make electrons heavier are left out.", "The remaining notes are on the crystal's structure and ground state.", "Sm is calculated as trivalent, with its 4f electrons held in the core, so their moment and levels are left out. Its PAW file is pslibrary's, regenerated with an added f projector that was set by agreement with VASP."], "caution": "The crystal's structure or ground state is in some doubt; see the notes after the results.", "values": {"plasma_frequency_eV": 4.49, "rms_fermi_velocity_1e5_m_per_s": 5.66, "resistivity_times_mean_free_path_1e-16_ohm_m2": 14.1, "lowest_plasma_frequency_eV": 2.65, "highest_plasma_frequency_eV": 5.48, "resistivity_times_mean_free_path_along_best_axis_1e-16_ohm_m2": 9.68, "resistivity_times_mean_free_path_along_worst_axis_1e-16_ohm_m2": 39.7}, "structure": {"cell": {"a": 4.194, "b": 16.468, "c": 4.171}, "sites": [["Sm", "4c", 0, 0.1091, 0.25], ["Co", "4c", 0, 0.3176, 0.25], ["Ge", "4c", 0, 0.4547, 0.25], ["Ge", "4c", 0, 0.7497, 0.25]], "relaxed_in": "r²SCAN", "starting_structure": "a calculated one from the Materials Project"}, "ground_state": {"method": "r²SCAN", "program": "our DFT code", "energy_above_hull_meV_per_atom": 0, "magnetic_order_without_4f_moments": "none"}, "notes_on_the_results": {"notes": ["The plasma frequency is 5.48 eV along c, 4.84 along a and 2.65 along b, with a root mean square of 4.49. On their own k-mesh, these sums have 0.43 states per eV and atom at the Fermi level.", "The resistivity times λ is 9.68 × 10⁻¹⁶ Ω m² along c, 11.9 along a and 39.7 along b, with a harmonic mean of 14.1.", "The remaining notes are on the crystal's structure and ground state.", "Learned potentials relaxed some other structures of this formula and put them higher, and DFT didn't calculate them, so one may still be lower."]}, "run_times": {"this_property": ["Our DFT code, r²SCAN single point with band energies (8 atoms, 320 k-points, bands at 102 k-points): 26 s on 4 vCPUs (AMD EPYC).", "Our DFT code, r²SCAN single point with band energies, 4 runs (8 atoms, 320 k-points): from 11 s (bands at 320 k-points) to 22 s (bands at 600 k-points) on 16 vCPUs (AMD EPYC), summing to 59 s.", "BoltzTraP2, band interpolation and Boltzmann transport, 3 runs (8 atoms, 6 bands): from 5 s (102 irreducible k-points) to 5 s (600 irreducible k-points) on 4 vCPUs (AMD EPYC), summing to 15 s.", "Together these used 18 vCPU-minutes."]}}